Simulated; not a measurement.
{"formula": "Sr3Au3Zn8", "space_group": "Immm", "property": "plasma frequency and Fermi velocity", "method": {"name": "r²SCAN", "program": "The DFT code and BoltzTraP2 26.3.1", "known_error": "In our tests on 28 metals, its plasma frequencies missed the measured ones by 13% in the median and were mostly too high, most of all in the magnets Fe and FeSn, at 1.7 and 2.6 times the measured."}, "notes": ["BoltzTraP2 interpolated the bands from 2349 irreducible k-points. The sums over the Fermi surface are at 300 K, without spin–orbit coupling. The plasma frequency is Drude's, unscreened. All electrons are taken to have one mean free path λ, which isn't calculated. Correlations that make electrons heavier are left out."], "structure": {"cell": {"a": 4.488, "b": 9.782, "c": 13.053}, "sites": [["Sr", "2a", 0, 0, 0], ["Sr", "4i", 0, 0, 0.3216], ["Au", "2d", 0.5, 0, 0.5], ["Au", "4h", 0, 0.2468, 0.5], ["Zn", "8l", 0, 0.2794, 0.1219], ["Zn", "8l", 0, 0.352, 0.3164]], "relaxed_in": "r²SCAN", "starting_structure": "a calculated one from the Alexandria database"}, "values": {"plasma_frequency_eV": 4.61, "rms_fermi_velocity_1e5_m_per_s": 6.42, "resistivity_times_mean_free_path_1e-16_ohm_m2": 16.0, "lowest_plasma_frequency_eV": 4.2, "highest_plasma_frequency_eV": 5.03, "resistivity_times_mean_free_path_along_best_axis_1e-16_ohm_m2": 13.1, "resistivity_times_mean_free_path_along_worst_axis_1e-16_ohm_m2": 20.0}, "ground_state": {"method": "r²SCAN", "program": "dft", "energy_above_hull_meV_per_atom": 79, "magnetic_order": "none"}, "notes_on_the_results": {"notes": ["The plasma frequency is 5.03 eV along c, 4.55 along a and 4.20 along b, with a root mean square of 4.61. On their own k-mesh, these sums have 0.40 states per eV and atom at the Fermi level.", "The resistivity times λ is 13.1 × 10⁻¹⁶ Ω m² along c, 16.5 along a and 20.0 along b, with a harmonic mean of 16.0."]}, "run_times": {"this_property": ["r²SCAN single point with band energies, 10 runs (14 atoms, 160 k-points): from 19 s (bands at 54 k-points) to 92 s (bands at 1,174 k-points) on 16 vCPUs (Intel Xeon), summing to 9.0 min.", "BoltzTraP2, band interpolation and Boltzmann transport, 5 runs (14 atoms, 9 bands): from 6 s (54 irreducible k-points) to 43 s (2,349 irreducible k-points) on 4 vCPUs (AMD EPYC), summing to 77 s.", "Together these used 2.5 vCPU-hours."]}}